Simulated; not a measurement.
{"formula": "SrPbO3", "space_group": "Pnma", "property": "dielectric response", "method": {"name": "r²SCAN perturbation theory, at 0 K", "program": "dft", "known_error": "In our tests of r²SCAN on salts of Pb or Bi, without spin–orbit coupling, the static permittivity was typically 17% from the measured one and up to 68% (12 crystals), and no electronic permittivity under 10 was compared with a measurement."}, "notes": ["The indices and the reflectance, at normal incidence, hold well below the gap and above the vibrations, and the polarisability is by Clausius and Mossotti's relation. A single permittivity is a mean over directions, and the single index and the reflectance follow from the mean electronic permittivity. The principal indices are listed lowest first, and the birefringence is their spread.", "Tensors have x along a and y in the plane of a and b, and a Born tensor is that of the atom at its site's listed position, with a row for each direction of the field. An element's sites are numbered in the structure's order.", "The listed frequencies are harmonic, at Γ and transverse, with each degenerate set given once. Stability away from Γ wasn't calculated."], "caution": "Some of these results are doubtful; see the notes after them.", "structure": {"cell": {"a": 6.013, "b": 8.355, "c": 5.876}, "sites": [["Sr", "4c", 0.0491, 0.25, 0.4875], ["Pb", "4a", 0, 0, 0], ["O", "4c", 0.4639, 0.25, 0.597], ["O", "8d", 0.2045, 0.5511, 0.7016]], "relaxed_in": "r²SCAN", "starting_structure": "a measured one from the Crystallography Open Database"}, "values": {"static_permittivity": 21.3, "electronic_permittivity": 5.72, "ionic_permittivity": 15.6, "refractive_index": 2.39, "principal_refractive_indices": [2.378, 2.389, 2.41], "birefringence": 0.031, "reflectance_below_the_gap": 0.168, "electronic_polarisability_Å3_per_formula_unit": 10.8, "static_permittivity_tensor": [[19.0, 0, 0], [0, 26.0, 0], [0, 0, 18.9]], "electronic_permittivity_tensor": [[5.81, 0, 0], [0, 5.71, 0], [0, 0, 5.66]], "born_charges_e": [{"site": "Sr", "mean": 2.48, "tensor": [[2.51, 0, 0.35], [0, 2.41, 0], [0.14, 0, 2.51]]}, {"site": "Pb", "mean": 4.64, "tensor": [[4.74, 0.03, -0.65], [-0.25, 4.61, -0.85], [0.55, 0.96, 4.58]]}, {"site": "O1", "mean": -2.37, "tensor": [[-1.76, 0, -0.21], [0, -3.32, 0], [-0.01, 0, -2.03]]}, {"site": "O2", "mean": -2.38, "tensor": [[-2.75, 0.14, 0.77], [0.13, -1.84, 0.03], [0.75, 0, -2.53]]}], "infrared_active_frequencies_cm-1": [80, 92, 96, 109, 131, 139, 146, 158, 163, 181, 182, 201, 208, 218, 236, 280, 308, 318, 347, 353, 399, 502, 506, 519, 528], "permittivity_that_each_adds": [0.92, 0.51, 0.05, 2.34, 0.46, 0.0, 0.42, 1.93, 1.54, 0.18, 0.6, 0.01, 0.08, 0.8, 2.01, 0.16, 1.0, 1.21, 0.04, 0.0, 0.13, 0.0, 0.47, 0.38, 0.3], "other_optical_frequencies_cm-1": [67, 97, 108, 111, 115, 116, 119, 123, 150, 153, 153, 174, 183, 196, 227, 232, 287, 294, 300, 302, 346, 349, 350, 351, 370, 380, 401, 507, 518, 570, 589, 598], "highest_polar_longitudinal_frequency_cm-1": 594}, "ground_state": {"method": "r²SCAN", "program": "dft", "energy_above_hull_meV_per_atom": 0, "magnetic_order": "none"}, "notes_on_the_results": {"notes": ["The k-mesh may be coarse for the vibrations. It wasn't refined further, since a small error in their forces would change the static permittivity by under 4%.", "The least direct gap is only 1.00 eV in r²SCAN, whose gaps are usually too narrow, and spin–orbit coupling is left out, so the electronic permittivity and the figures that follow from it may be far off.", "Of the 15.6 that the ions add to the mean permittivity, 2.34 comes from the vibration at 109 cm⁻¹ (kinetic energy 54% Sr, 26% O and 21% Pb), 2.01 from that at 236 cm⁻¹ (80% O and 16% Pb) and 1.93 from that at 158 cm⁻¹ (64% Pb and 34% O). The lowest vibration that adds 0.1 or more is at 80 cm⁻¹ (82% Pb and 17% O), and adds 0.92. The polar vibrations' mean frequency, weighted by what each adds and taken over inverse squares, is 150 cm⁻¹.", "The lowest optical vibration's kinetic energy is 58% Pb, 23% Sr and 19% O, and the highest one's 100% O.", "The structure's symmetry forbids piezoelectricity.", "The remaining notes are on the crystal's structure and ground state.", "Learned potentials relaxed some other structures of this formula and put them higher, and DFT didn't calculate them, so one may still be lower.", "At its size, the gap in r²SCAN is typically 20 to 40% too narrow, by our tests, and can be under half the real one."]}, "run_times": {"this_property": ["r²SCAN DFPT Γ-point phonons, permittivity and Born charges with their ground state (20 atoms, 90 k-points, further k-points of its own for the field's response): 82 s on 16 vCPUs (AMD EPYC)."]}}